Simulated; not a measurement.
{"formula": "EuWO4", "space_group": "I4_1/a", "property": "the electronic and static permittivities, Born charges and optical vibrations at Γ", "method": {"name": "the dielectric response, starting from the crystal as relaxed in revPBE", "program": "our DFT code", "as_run": ["Our DFT code calculated the response to a field and the vibrations at Γ by perturbation theory in revPBE, for the relaxed crystal, in its magnetic order."], "in_general": "Perturbation theory gives the electronic permittivity and, except in most magnets, the Born charges. Where it can't take the ground state's functional, another stands in. Harmonic vibrations give the ions' part. Against measurements, r²SCAN's electronic permittivity was typically 5% off (HSE06's 2%), at worst 31% high or 66% low, and the top frequency 3%. Across 120 crystals, r²SCAN's static permittivity was typically 4% off below 20, and 21% above. Our DFT code gives the electrons' response and force constants. A repeat uses VASP. Our own scripts take slopes where runs give only forces or Berry phases, impose symmetry and sum rules, find the modes, and apply Gonze and Lee's formulas.", "caveats": ["In our tests r²SCAN's ε∞ was 7% above measurement in GaAs, but 29% in Cu₂O, whose band edge has d states."]}, "notes": ["Our DFT code calculated the response to a field and the vibrations at Γ by perturbation theory in revPBE, for the relaxed crystal, in its magnetic order."], "caution": "Some of these results are doubtful; see the notes after them.", "values": {"electronic_permittivity": null, "static_permittivity": null, "refractive_index": null, "birefringence": null, "lowest_optical_vibration_at_Γ_in_cm⁻¹": null, "highest_vibration_at_Γ_without_the_longitudinal_shift_in_cm⁻¹": null, "highest_vibration_at_Γ_with_the_longitudinal_shift_in_cm⁻¹": null}, "structure": {"origin_choice": 2, "cell": {"a": 5.494, "c": 12.143}, "sites": [["Eu", "4a", 0, 0.25, 0.125], ["W", "4b", 0, 0.25, 0.625], ["O", "16f", 0.1381, 0.0106, 0.7062]], "relaxed_in": "revPBE", "starting_structure": "a calculated one from the Open Quantum Materials Database"}, "notes_on_the_results": {"notes": ["This tool's values are printed only as calculated, and are too unsure to count as results. In revPBE the least direct gap is only 0.27 eV, which is under the limit that we set for relying on the response to a field.", "Electronic permittivity ε∞, with the ions held: 9.04 in the plane of a and b and 7.86 along c, with a mean of 8.65. Well below the gap and above the vibrations, the mean gives a refractive index of 2.940, and the birefringence is 0.204, with the lower index for a field along c. In revPBE, whose gaps are usually too narrow, the least direct gap is only 0.27 eV, so the index and the figures that follow from it may be too large. In our tests r²SCAN's ε∞ was 7% above measurement in GaAs, but 29% in Cu₂O, whose band edge has d states.", "Born charges in e, as means over directions: Eu +2.65, W +4.26, O −1.73 (principal values −3.22, −1.03 and −0.94).", "Static permittivity, with the ions free and the cell held: 15.8 in the plane of a and b and 13.3 along c, with a mean of 15.0. Of the 6.31 that the ions add to the mean, 3.18 comes from the vibration at 101 cm⁻¹ (kinetic energy 62% Eu, 28% W and 10% O), 1.02 from that at 95 cm⁻¹ (61% Eu and 32% W) and 0.66 from that at 747 cm⁻¹ (87% O and 13% W). The polar vibrations' mean frequency, weighted by what each adds and taken over inverse squares, is 119 cm⁻¹.", "Optical vibrations at Γ, without the longitudinal shift, run from 74 to 827 cm⁻¹, and number 33. The lowest one's kinetic energy is 73% W, 15% Eu and 13% O, and the highest one's 100% O. With the field that a long polar wave brings, the polar vibrations reach 787 cm⁻¹ at most, so the highest frequency is still the 827 of one that isn't polar."], "on_the_method": {"caveats": ["This tool's values are printed only as calculated, and are too unsure to count as results.", "In revPBE, whose gaps are usually too narrow, the least direct gap is only 0.27 eV, so the index and the figures that follow from it may be too large."]}}, "run_times": {"this_calculation": ["Our DFT code, revPBE DFPT Γ-point phonons, permittivity and Born charges with their ground state (12 atoms, 200 k-points, 480-point k-mesh for the field's response in a reduced basis, spin-polarised): 6.0 min on 16 vCPUs (AMD EPYC)."]}}